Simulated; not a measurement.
{"formula": "LaVI5O16", "space_group": "P2_1/c", "property": "relaxed structure and ground state", "method": {"name": "BEEF-vdW", "program": "VASP 6.6.1", "in_general": "The crystal is relaxed with density functional theory in VASP, a plane-wave PAW code, using BEEF-vdW, a nonlocal van der Waals functional that was trained on molecules, solids and surfaces, with spin. DFT starts from a learned potential's guess (PET-MAD or PET-OMat) where that lies near the starting structure, and from the starting structure too where the guess goes far. A few collinear magnetic orders are tried wherever a moment survives, and the relaxation keeps the starting symmetry unless such an order lowers it. All this is at 0 K, for perfectly ordered crystals, without zero-point energy, spin–orbit coupling or a Hubbard U. VASP gives the energies, forces and stresses, and our own optimiser moves the atoms and the cell, with the stress corrected for the finite cutoff."}, "caution": "Some of these results are doubtful; see the notes after them.", "structure": {"cell": {"a": 7.766, "b": 18.496, "c": 12.856, "beta": 124.36}, "sites": [["La", "4e", 0.0048, 0.2338, 0.2564], ["V", "4e", 0.5006, 0.5012, 0.7742], ["I", "4e", 0.0305, 0.5074, 0.2433], ["I", "4e", 0.1337, 0.6286, 0.5564], ["I", "4e", 0.3062, 0.3268, 0.0996], ["I", "4e", 0.3511, 0.6633, 0.0666], ["I", "4e", 0.4564, 0.1239, 0.0645], ["O", "4e", 0.0052, 0.0962, 0.2114], ["O", "4e", 0.0489, 0.1772, 0.4506], ["O", "4e", 0.0956, 0.0451, 0.88], ["O", "4e", 0.1786, 0.662, 0.8958], ["O", "4e", 0.1967, 0.6964, 0.4782], ["O", "4e", 0.2127, 0.6819, 0.6949], ["O", "4e", 0.2488, 0.1915, 0.9763], ["O", "4e", 0.2575, 0.216, 0.7085], ["O", "4e", 0.2792, 0.0756, 0.6221], ["O", "4e", 0.3053, 0.5224, 0.2956], ["O", "4e", 0.3183, 0.5651, 0.0821], ["O", "4e", 0.3291, 0.5167, 0.8056], ["O", "4e", 0.3576, 0.0877, 0.1561], ["O", "4e", 0.353, 0.6864, 0.316], ["O", "4e", 0.3711, 0.5734, 0.6212], ["O", "4e", 0.3963, 0.1683, 0.4128]], "relaxed_in": "BEEF-vdW", "starting_structure": "a measured one from the Crystallography Open Database", "before_relaxation": {"space_group": "P2_1/c", "cell": {"a": 7.562, "b": 18.102, "c": 12.624, "beta": 124.26}, "sites": [["La", "4e", 0.0119, 0.2338, 0.2602], ["V", "4e", 0.4961, 0.5013, 0.7682], ["I", "4e", 0.0297, 0.5051, 0.2408], ["I", "4e", 0.1288, 0.6293, 0.5518], ["I", "4e", 0.3129, 0.3264, 0.1024], ["I", "4e", 0.3457, 0.6629, 0.0658], ["I", "4e", 0.4579, 0.1247, 0.0631], ["O", "4e", 0.0091, 0.0928, 0.2105], ["O", "4e", 0.0487, 0.1763, 0.4525], ["O", "4e", 0.0943, 0.0515, 0.8741], ["O", "4e", 0.1725, 0.6612, 0.8931], ["O", "4e", 0.2021, 0.6964, 0.4763], ["O", "4e", 0.2177, 0.6822, 0.6935], ["O", "4e", 0.25, 0.1943, 0.9741], ["O", "4e", 0.267, 0.2214, 0.7094], ["O", "4e", 0.2819, 0.0786, 0.6346], ["O", "4e", 0.3116, 0.5223, 0.3], ["O", "4e", 0.318, 0.5646, 0.0859], ["O", "4e", 0.3306, 0.5186, 0.8061], ["O", "4e", 0.3479, 0.0881, 0.1507], ["O", "4e", 0.3518, 0.6863, 0.3128], ["O", "4e", 0.359, 0.57, 0.6107], ["O", "4e", 0.3959, 0.1667, 0.412]]}}, "values": {"volume_Å3_per_atom": 16.57, "density_g_per_cm3": 4.71, "formation_energy_eV_per_atom": -0.958, "band_gap_eV": 1.26, "least_direct_gap_eV": 1.26, "magnetic_order": "ferromagnetic", "net_spin_moment_μB_per_formula_unit": 1.0, "largest_atomic_spin_moment_μB": 0.69}, "measured": ["The calculation began from the structure of COD 7026263 (Sun et al., Dalton Transactions, 2010, doi:10.1039/c0dt00305k)."], "notes_on_the_results": {"notes": ["Relaxed LaVO(IO₃)₅: space group P2_1/c, 92 atoms in the primitive cell, 16.57 Å³ per atom, 4.71 g/cm³", "Neighbours: La has 9 O at 2.53 to 2.80 Å. V has 6 O (1 at 1.62 and 5 at 1.99 to 2.19 Å) [VO₆ octahedron, uneven bonds, angles 76 to 103°]. I1, I2, I3, I4 and I5 have 3 O at 1.81 to 1.86 Å [IO₃ trigonal pyramid]. O1, O2, O4, O5, O6, O7, O8, O14 and O16 have 1 I at 1.81 to 1.84 Å and 1 La at 2.53 to 2.80 Å. O3 has 1 I at 1.81 Å. O9, O10, O11, O13 and O15 have 1 I at 1.85 to 1.86 Å and 1 V at 1.99 to 2.19 Å (I–O–V 120 to 137°). O12 has 1 V at 1.62 Å.", "DFT ends in this structure both from the starting structure and from a learned potential's guess.", "Formation energy: −0.958 eV per atom, from double hcp La (space group P6_3/mmc), bcc V (space group Im-3m), solid I₂ (space group Cmce) and O₂ molecules.", "Magnetism: undecided, since a doubled cell would be over our limit of 80 atoms, and so no order that alternates from cell to cell was tried. The results here are for the lowest order that was found without doubling the cell, which is ferromagnetic, with a net moment of 1.00 μB per formula unit (μ₀M = 0.031 T). There too, the lowest states are too close to rank with confidence. The moments within atomic spheres, whose radii are about 0.4 of each atom's shortest bond and so grow with it, are V 0.69, O12 −0.09 μB.", "This is the lowest state found from four collinear starts. On the structure relaxed from parallel spins, rougher runs with fewer k-points give the states these energies in meV per V, by the share of V–V pairs that are opposed: none at 5.81 Å and all at 9.27 Å, 0.0; parallel, 0; all at 5.81 Å and none at 9.27 Å, +0.1; no moments, +481. With the full k-points, and relaxed only where that promised a gain, the best other state lies within 0.1 meV per V of it. In the list, the state at +481 is a metal.", "Band gap (BEEF-vdW): 1.26 eV, direct, at the zone-boundary point k = (0.5, 0, 0). Both edges belong to the majority spin. The valence bands are as high at the zone-boundary point k = (0.5, 0, −0.5), to within 0.01 eV. Here k is in the reciprocal axes of the conventional cell."]}, "run_times": {"this_calculation": ["The learned potential PET-OMat, first guess at the structure, which DFT may not use (92 atoms): 17 s on 4 vCPUs (Intel Xeon).", "VASP, BEEF-vdW single point, 8 runs (92 atoms): from 20 min (4 k-points, spin-polarised, light settings) to 78 min (18 k-points, spin-polarised) on 32 vCPUs, summing to 5.1 h.", "The learned potential PET-OMat, finite-difference Hessian to precondition DFT's relaxation, 2 runs (92 atoms): 51 to 61 s each on 4 vCPUs (AMD EPYC).", "VASP, BEEF-vdW relaxation, 2 runs (92 atoms, spin-polarised): 5.7 h (4 k-points, 9 steps) and 8.2 h (6 k-points, 12 steps) on 32 vCPUs (AMD EPYC).", "VASP, BEEF-vdW single point with band energies (92 atoms, 18 k-points, bands at 53 k-points, spin-polarised): 9.8 h on 32 vCPUs (AMD EPYC).", "Together these used 923 vCPU-hours."]}}